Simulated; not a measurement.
{"formula": "LiPuBr5", "space_group": "C2/c", "property": "effective masses", "method": {"name": "r²SCAN+rVV10 without spin–orbit coupling or phonons, as the bare bands' conductivity masses, averaged over each edge's carriers at 300 K", "program": "The DFT code and BoltzTraP2 26.3.1"}, "notes": ["A carrier's mass is the harmonic mean over directions.", "The distance to the next band is the least at one k-point, among the states within 0.1 eV of the edge.", "A density-of-states mass is that of one band with both spins which would hold as many carriers.", "The moments are held in their order, which a real crystal may have lost at 300 K. Another order, even of nearly the same energy, can halve or double a heavy mass.", "In reality an actinide's 5f bands are much changed by spin–orbit coupling and by correlation, which are left out, so the figures for any edge that is made of them are only a rough guide.", "Coordinates of k are in the reciprocal axes of the conventional cell.", "The remaining notes are on the crystal's structure and ground state.", "A partly filled 5f shell has several states in r²SCAN, and a calculation can end in one that is up to 0.1 eV per atom above the lowest, with another gap and another ranking of the magnetic orders.", "r²SCAN puts the filled 5f levels of plutonium too high and the empty ones too low, so the real gap may be much wider than r²SCAN's, as it was by 1.5 to 2 eV in our tests of three dioxides.", "With spin–orbit coupling a gap in r²SCAN+rVV10 is usually too narrow, so it needn't be nearer the real one than the gap without.", "r²SCAN+rVV10 can choose the wrong magnetic order, or give one to a crystal that really has none."], "caution": "Some of these results are doubtful; see the notes after them.", "structure": {"cell": {"a": 10.691, "b": 9.275, "c": 10.554, "beta": 116.93}, "sites": [["Li", "4e", 0, 0.1332, 0.25], ["Pu", "4c", 0.25, 0.25, 0], ["Br", "4e", 0, 0.69, 0.25], ["Br", "8f", 0.1077, 0.319, 0.1495], ["Br", "8f", 0.1742, 0.0326, 0.4859]], "relaxed_in": "r²SCAN+rVV10", "starting_structure": "a calculated one from the Alexandria database"}, "values": {"electron_mass_mₑ": 14, "electron_masses_by_direction_mₑ": {"at 10° from the normal to the bc plane": 10, "at 10° from c": 15, "along b": 19}, "electron_density_of_states_mass_mₑ": 5.8, "effective_density_of_conduction_states_at_300_K_per_cm3": 3.5e+20, "conduction_bottom_at": "zone-boundary point k = (1, 0, 0)", "distance_to_the_next_conduction_band_of_its_spin_eV": 0.0, "distance_to_the_conduction_bottom_of_the_other_spin_eV": 1.27, "hole_mass_mₑ": 4.0, "hole_masses_by_direction_mₑ": {"at 13° from a": 2.0, "along b": 5.2, "at 13° from the normal to the ab plane": 21}, "hole_density_of_states_mass_mₑ": 4.6, "effective_density_of_valence_states_at_300_K_per_cm3": 2.5e+20, "valence_top_at": "Γ", "distance_to_the_next_valence_band_of_its_spin_eV": 0.0, "distance_to_the_valence_top_of_the_other_spin_eV": 0.29}, "ground_state": {"method": "r²SCAN+rVV10", "program": "dft", "energy_above_hull_meV_per_atom": 71, "magnetic_order": "ferromagnetic", "kind_of_order_is_decided_in_this_method": false}, "notes_on_the_results": {"notes": ["HSE06 puts the valence top near k = (0.43, 0.36, −0.46), so the holes' masses may differ from these.", "The gap of these bands, 0.83 eV, is well under HSE06's, 1.90, so their edges may be other states than the real ones, or have other shapes.", "The remaining notes are on the crystal's structure and ground state.", "The ground state's moments on plutonium are the spins alone, without the orbital moments that spin–orbit coupling brings. The real moments on plutonium, and their order, may be quite different, or they may vanish.", "The magnetic order is undecided, since the lowest states are too close to rank with confidence.", "The gap depends on the order: in r²SCAN+rVV10 and on the same k-points, another state, with opposed spins and no net moment, has a gap that is 0.13 eV wider."], "on_the_method": {"known_error": "We have no test on magnets or on bands as narrow as its electrons' and holes', whose masses depend strongly on the functional, and whose real carriers often hop as small polarons."}}, "run_times": {"this_property": ["r²SCAN+rVV10 single point with band energies, 5 runs (14 atoms, 96 k-points, spin-polarised): from 94 s (bands at 42 k-points) to 4.3 min (bands at 320 k-points) on 16 vCPUs (Intel Xeon), summing to 17 min.", "BoltzTraP2, band interpolation and Boltzmann transport (14 atoms, 18 bands, 541 irreducible k-points): 8 s on 4 vCPUs (Intel Xeon).", "Together these used 4.4 vCPU-hours."]}}